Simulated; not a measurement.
{"formula": "BaSrO2", "space_group": "P4/mmm", "property": "large polarons", "method": {"name": "r²SCAN, by Fröhlich's model and Feynman's solution of it, from the band masses, the Born charges and the vibrations at Γ", "program": "dft", "known_error": "In our tests on six simple semiconductors and halides, the electrons' coupling lay within 20% of the value that follows from measurements in five (listed by Devreese, arXiv:cond-mat/0004497) and was half of it in CuCl (whose measured phonon we took from memory), and holes, edges of d or f bands and compounds of Pb, Bi or Po weren't tested."}, "notes": ["The remaining notes are on the crystal's structure and ground state.", "The gap in r²SCAN is typically 20 to 30% too narrow, by our tests."], "caution": "Some of these results are doubtful; see the notes after them.", "structure": {"cell": {"a": 3.8, "c": 5.368}, "sites": [["Ba", "1a", 0, 0, 0], ["Sr", "1d", 0.5, 0.5, 0.5], ["O", "1b", 0, 0, 0.5], ["O", "1c", 0.5, 0.5, 0]], "relaxed_in": "r²SCAN", "starting_structure": "a calculated one from the Materials Project"}, "values": {"electron_frohlich_coupling": null, "electron_polaron_binding_meV": null, "electron_polaron_mass_m_e": null, "hole_frohlich_coupling": null, "hole_polaron_binding_meV": null, "hole_polaron_mass_m_e": null, "mean_longitudinal_polar_phonon_meV": null}, "ground_state": {"method": "r²SCAN", "program": "dft", "energy_above_hull_meV_per_atom": 52, "magnetic_order": "none"}, "notes_on_the_results": {"notes": ["A vibration at Γ is too near zero to tell whether the crystal would distort. It lies at 27i cm⁻¹, and its kinetic energy is 81% O and 19% Sr. The model can't be solved with that vibration. ε∞, which doesn't depend on the vibrations, is 3.71.", "The remaining notes are on the crystal's structure and ground state.", "Another structure of this formula, one from the Materials Project in space group R-3m, lies 29 meV per atom below the crystal."]}, "run_times": {"this_property": ["r²SCAN DFPT Γ-point phonons, permittivity and Born charges with their ground state (4 atoms, 245 k-points, further k-points of its own for the field's response): 24 s on 4 vCPUs (AMD EPYC).", "r²SCAN single point with band energies, 3 runs (4 atoms, 108 k-points): from 5 s (bands at 3 k-points) to 7 s (bands at 49 k-points) on 4 vCPUs (AMD EPYC), summing to 18 s.", "Together these used 2.8 vCPU-minutes."]}}